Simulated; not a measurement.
{"formula": "SrAu2InAl", "space_group": "I-4m2", "property": "orbital make-up of the electronic states", "method": {"name": "r²SCAN, with Löwdin's projections of the states", "program": "our DFT code", "known_error": "In our tests on 61 crystals, our DFT code and VASP agreed within 0.05 eV on a centre and 1 point on a share nine times in ten, but another choice of orbitals often changes a share by 10 to 60% of itself, and typically moves a centre by 0.1 eV, or by 0.3 for an early metal's d and 0.7 for a metal's p."}, "notes": ["Our DFT code projects the states on free atoms' orbitals, made orthogonal by Löwdin's method, and our own script averages over energy, so counts and shares are approximate.", "A shell's centre is the mean energy of the middle 80% of its filled states, over all its element's atoms, and its marks are the means around their 10% and 90% points. Its count includes its share of the bonds, so a formally empty shell has one too.", "Energies are from the Fermi level, and states are counted down to −12 eV, or −17 for In 5s, In 5p and Al 3p. A shell may have gaps between its marks, so its centre is a mean and needn't be a level. Weight in a distant band can pull a mark far out, and the centre too.", "Densities of states are of both spins, and are converged to about 5%, except beside narrow peaks and in dips. Those at the Fermi level are averaged over about 0.1 eV, so beside a steep edge they take in its tail.", "The rest of the states lies in shells that aren't named, such as most elements' outer s, or in no orbital, as between the atoms. Most metals' empty p shells aren't projected on, so their neighbours' counts and shares take in part of that weight.", "The empty d shell of Sr is projected on for the shares, and not for the counts.", "The d shell of Sr is wide enough to take in part of the neighbours' states, so its weight at the Fermi level can be too high.", "These states are calculated without spin–orbit coupling, which would split Au 5d and In 5p."], "values": {"filled_shells": {"Au 5d": {"electrons_per_atom": 9.7, "centre_eV": -5.01, "lower_mark_eV": -6.0, "upper_mark_eV": -3.8}, "In 5s": {"electrons_per_atom": 1.3, "centre_eV": -5.8, "lower_mark_eV": -8.8, "upper_mark_eV": -1.4}, "In 5p": {"electrons_per_atom": 2.4, "centre_eV": -3.28, "lower_mark_eV": -7.1, "upper_mark_eV": -0.3}, "Al 3p": {"electrons_per_atom": 2.4, "centre_eV": -3.15, "lower_mark_eV": -7.3, "upper_mark_eV": -0.3}}, "states_at_the_fermi_level_per_eV_per_atom": 0.5, "mean_states_per_eV_per_atom_in_ranges_from_the_fermi_level": {"−1.5 to 0 eV": 0.42, "−0.3 to 0 eV": 0.51, "0 to 0.3 eV": 0.45, "0 to 1.5 eV": 0.35}, "shares_at_the_fermi_level_percent": {"Al 3p": 25, "In 5p": 24, "Sr 4d": 22, "Au 5d": 10, "In 5s": 2, "the rest": 17}, "states_at_the_fermi_level_per_eV_per_atom_of_its_element": {"Sr 4d": 0.56, "Au 5d": 0.12, "In 5s": 0.056, "In 5p": 0.6, "Al 3p": 0.61}}, "structure": {"cell": {"a": 4.435, "c": 11.804}, "sites": [["Sr", "2a", 0, 0, 0], ["Au", "4e", 0, 0, 0.3819], ["In", "2c", 0, 0.5, 0.25], ["Al", "2d", 0, 0.5, 0.75]], "relaxed_in": "r²SCAN", "starting_structure": "a calculated one from the Alexandria database"}, "ground_state": {"method": "r²SCAN", "program": "our DFT code", "energy_above_hull_meV_per_atom": 63, "magnetic_order": "none"}, "notes_on_the_results": {"notes": ["Within 1.5 eV of the Fermi level the density of states, per eV and atom and averaged over about 0.1 eV, is highest (0.51) at −0.10 eV. Within 1.5 eV of the Fermi level it is lowest (0.28) at +1.25 eV.", "The remaining notes are on the crystal's structure and ground state.", "The crystal lies 63 meV per atom above another structure of this formula, one from OQMD in space group P4/nmm."]}, "run_times": {"this_property": ["Our DFT code, r²SCAN single point with density of states, 2 runs (5 atoms, 9×9×9 k-mesh, 16×16×16 k-mesh for the density of states): 39 s each on 4 vCPUs (AMD EPYC).", "Of these, the runs added for the analysis of the shells (methods run: r²SCAN) used 2.6 vCPU-minutes.", "Of these, the runs added for the analysis of the Fermi level (methods run: r²SCAN) used 2.6 vCPU-minutes.", "A calculation may also rest on runs that weren't added for it."]}}